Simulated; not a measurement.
{"material": "amorphous Zn₄₆In₃₅Ga₁₉ oxide", "nominal_atomic_percent": {"Ga": 8.37, "In": 15.42, "O": 55.95, "Zn": 20.26}, "how_its_cells_were_made": "The learned potential PET-MAD-S 1.6 cooled 6 melts of about 101 atoms (starting temperature 3000 to 3800 K) at 66 to 250 K/ps, with its pressure corrected to DFT's, to 45% of their starting temperature, and then to 300 K in a few ps. VASP, in r²SCAN+rVV10 without spin, then relaxed each glass's atoms and volume at 0 K. Springs kept the hot anions from pairing. So fast a quench leaves more disorder than a real glass has, and the composition may really crystallise or unmix.", "cell": "Number 6 of 6. One cell's values scatter about the glass's.", "atoms_in_the_cell": {"Ga": 9, "In": 15, "O": 56, "Zn": 20}, "structure": {"method": "A learned potential's quench, last relaxed in r²SCAN+rVV10 by our DFT code.", "cubic_cell_side_angstrom": 10.815, "positions_angstrom": {"Ga": [[6.31, 0.15, 10.45], [3.71, 2.05, 9.23], [9.41, 3.93, 7.1], [5.68, 3.17, 0.38], [5.9, 6.85, 7.94], [1.95, 10.81, 10.44], [2.09, 6.38, 1.08], [10.21, 9.73, 4.69], [6.95, 7.97, 0.19]], "In": [[0.85, 1.98, 7.54], [9.9, 6.56, 5.61], [2.91, 5.13, 7.03], [9.35, 9.69, 10.7], [4.98, 9.77, 7.86], [9.25, 6.98, 8.79], [7.15, 1.26, 5.45], [10.67, 1.2, 1.88], [7.51, 1.83, 2.3], [4.32, 0.7, 2.38], [0.52, 4.63, 9.45], [7.66, 9.46, 3.08], [2.54, 3.16, 1.43], [6.24, 3.78, 7.48], [10.22, 4.45, 1.63]], "O": [[8.69, 5.4, 2.77], [2.17, 1.57, 5.81], [10.22, 0.42, 7.48], [3.1, 4.35, 5.1], [2.67, 0.94, 1.06], [0.19, 0.36, 3.85], [5.93, 8.41, 3.64], [9.5, 5.49, 10.5], [7.93, 2.61, 7.11], [9.98, 3.04, 8.74], [9.29, 8.12, 6.9], [7.35, 5.85, 8.44], [0.23, 10.77, 0.29], [10.72, 8.51, 9.29], [8.72, 0.09, 1.94], [0.9, 9.36, 5.78], [2.62, 7.15, 7.47], [5.23, 8.09, 9.12], [9.51, 8.15, 4.01], [5.03, 5.46, 7.09], [3.97, 3.23, 10.64], [1.82, 6.15, 10.12], [1.92, 3.76, 8.16], [0.82, 3.49, 0.39], [8.06, 0.54, 9.94], [10.7, 3.12, 6.02], [5.87, 9.44, 0.62], [8.42, 8.3, 1.39], [3.17, 7.86, 1.3], [0.56, 2.93, 3.02], [3.63, 2.51, 3.15], [3.43, 10.07, 3.55], [5.64, 2.7, 5.47], [5.86, 1.35, 0.97], [1.0, 6.28, 5.1], [8.48, 5.09, 5.91], [3.55, 7.24, 4.55], [10.35, 5.56, 7.71], [6.89, 3.38, 9.81], [7.98, 8.5, 9.58], [8.33, 2.48, 4.12], [6.4, 6.28, 0.52], [4.91, 0.49, 9.33], [4.12, 10.53, 6.18], [6.05, 8.07, 6.51], [2.11, 1.2, 9.05], [6.88, 10.73, 7.16], [2.96, 5.11, 2.13], [0.49, 6.28, 2.01], [6.2, 0.42, 3.58], [9.14, 2.63, 1.17], [6.34, 3.65, 2.0], [4.45, 2.78, 7.79], [6.06, 5.33, 4.07], [8.44, 10.33, 4.99], [2.75, 9.38, 9.65]], "Zn": [[3.93, 8.21, 2.95], [4.07, 1.76, 6.19], [2.32, 5.72, 3.85], [4.79, 3.85, 4.06], [5.43, 6.87, 5.03], [1.78, 7.78, 9.08], [7.61, 5.15, 10.27], [10.2, 2.09, 4.54], [6.7, 5.6, 2.26], [7.84, 4.39, 4.29], [9.66, 7.14, 2.35], [10.73, 9.42, 7.57], [2.09, 7.79, 5.75], [4.15, 8.53, 10.67], [8.44, 0.84, 8.0], [1.94, 2.95, 4.46], [7.72, 9.1, 6.45], [5.08, 9.8, 4.72], [2.17, 10.67, 4.93], [8.74, 2.51, 10.1]]}}, "density": {"method": "The volume that VASP's r²SCAN+rVV10 gave after the learned potential's quench.", "known_error": "It was 4% from the measured density (root mean square) in 45 oxide glasses and dense films.", "g_per_cm3": 5.98}, "thermal_conductivity": {"method": "Calculated by the harmonic theory of Allen and Feldman, in r²SCAN+rVV10 without spin, by our plane-wave PAW DFT code. That relaxed the cell's atoms again at its volume, to 0.003 eV/Å, and found its force constants by perturbation theory, at 500 eV and Γ. They were interpolated to 4×4×4 wavevectors, with the long-ranged forces of the Born charges. A mode's diffusivity sums its couplings to the others by the heat flux, and we gave that sum's delta function a Gaussian's standard deviation of 0.98 meV, which is four spacings of the lower half of the modes. The modes have Bose–Einstein statistics, and the structure is frozen at every temperature. Anharmonicity, the long free paths of sound waves, any electrons' heat and a film's interfaces are left out.", "known_error": "It usually reads low, and it failed its check on films. For about 55 bulk oxide glasses at room temperature, it gave a median 0.8 of the measured value, and 0.65 to 1.1 for eight in ten. About a quarter of those were measured as diffusivities, which we multiplied by our own heat capacities. For 19 oxide and nitride films the median was 0.8 too, but that range was 0.5 to 1.6, and it predicted the changes between one laboratory's films no better than assuming none. In–Zn and In–Ga–Zn oxides read 0.45 to 0.75, and no oxide of Hf or Zr could be checked. Other temperatures are nearly unchecked, and the cold values can be much lower still, as Si₃N₄'s was at 100 K.", "cautions": ["Some of these results are doubtful; see the notes after them."], "at_300_k_w_per_m_k": 0.719, "along_x_y_and_z_at_300_k_w_per_m_k": [0.699, 0.742, 0.717], "by_temperature_w_per_m_k": {"100 K": 0.436, "150 K": 0.553, "200 K": 0.63, "250 K": 0.683, "300 K": 0.719, "400 K": 0.763, "500 K": 0.787, "600 K": 0.8}, "notes_on_the_results": {"cautions": ["In this cell, some interpolated modes away from Γ are imaginary, and are left out."]}}, "dielectric_response": {"method": "Perturbation theory in r²SCAN+rVV10 by our DFT code, on a shifted 2×2×2 mesh, with the ions' part from the harmonic modes at Γ. One soft mode can dominate that part in a cell.", "known_error": "These weren't themselves checked against measurements. In 356 oxide cells both constants were a median 2% above those of a method in VASP, whose static constant erred by about 25% against measured oxides. That one was 1.6 to 1.8 times too high for five of nine films with much La or Zr, and only 0.4 to 0.6 of the four highest measured constants, those of Nb₂O₅, SrTa₂O₆, LaLuO₃ and a bismuth borate.", "electronic_dielectric_constant": 4.2, "static_dielectric_constant": 26.6, "mean_born_charges_e": {"Ga": 2.85, "In": 3.23, "O": -2.07, "Zn": 2.1}}, "notes_on_the_results": {"remarks": ["1 of the 6 melts showed Bragg peaks at first, and ended amorphous only when cooled again, faster."]}, "run_times": ["r²SCAN+rVV10 relaxation, perturbation theory with a field and Allen–Feldman sums in our DFT code (100 atoms): 670 s on 16 vCPUs (AMD EPYC)."]}